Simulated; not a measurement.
{"formula": "C10H22Cl4N2Pd", "space_group": "P2_1/c", "property": "orbital make-up of the electronic states", "method": {"name": "r²SCAN+rVV10, with Löwdin's projections of the states", "program": "our DFT code", "known_error": "In our tests on 61 crystals, our DFT code and VASP agreed within 0.05 eV on a centre and 1 point on a share nine times in ten, but another choice of orbitals often changes a share by 10 to 60% of itself, and typically moves a centre by 0.1 eV, or by 0.3 for an early metal's d and 0.7 for a metal's p."}, "notes": ["Our DFT code projects the states on free atoms' orbitals, made orthogonal by Löwdin's method, and our own script averages over energy, so counts and shares are approximate.", "A shell's centre is the mean energy of the middle 80% of its filled states, over all its element's atoms, and its marks are the means around their 10% and 90% points. Its count includes its share of the bonds, so a formally empty shell has one too.", "Energies are from the valence-band top, and states are counted down to −12 eV. A shell may have gaps between its marks, so its centre is a mean and needn't be a level. Weight in a distant band can pull a mark far out, and the centre too.", "The shares of the highest filled and the lowest empty state are means over any states that are degenerate with them. Those within 0.3 eV can differ, since a flatter band nearby can outweigh that state.", "The rest of the states lies in shells that aren't named, such as most elements' outer s, or in no orbital, as between the atoms. Most metals' empty p shells aren't projected on, so their neighbours' counts and shares take in part of that weight.", "The remaining notes are on the crystal's structure and ground state.", "In a crystal of molecules, the gap in r²SCAN+rVV10 was typically 35 to 45% narrower than by G₀W₀ in our tests."], "caution": "Some of these results are doubtful; see the notes after them.", "structure": {"cell": {"a": 11.107, "b": 7.2, "c": 9.441, "beta": 91.68}, "sites": [["N", "4e", 0.1807, 0.0097, 0.5726], ["H", "4e", 0.099, 0.548, 0.0979], ["H", "4e", 0.1529, 0.5254, 0.8532], ["H", "4e", 0.1709, 0.1526, 0.5663], ["H", "4e", 0.2193, 0.7167, 0.9452], ["H", "4e", 0.2335, 0.022, 0.7871], ["H", "4e", 0.266, 0.6889, 0.1984], ["H", "4e", 0.3386, 0.1586, 0.3869], ["H", "4e", 0.3674, 0.5508, 0.7989], ["H", "4e", 0.3927, 0.185, 0.6575], ["H", "4e", 0.4457, 0.6915, 0.0238], ["H", "4e", 0.4525, -0.0105, 0.7471], ["Pd", "2a", 0, 0, 0], ["C", "4e", 0.2196, 0.5658, 0.934], ["C", "4e", 0.2679, 0.5376, 0.1902], ["C", "4e", 0.3434, 0.0074, 0.401], ["C", "4e", 0.393, 0.0326, 0.6589], ["C", "4e", 0.4378, 0.5391, 0.0169], ["Cl", "4e", 0.0155, 0.2227, 0.8247], ["Cl", "4e", 0.2024, 0.0439, 0.0622]], "relaxed_in": "r²SCAN+rVV10", "starting_structure": "a measured one from the Crystallography Open Database"}, "values": {"filled_shells": {"N 2p": {"electrons_per_atom": 3.6, "centre_eV": -7.78, "lower_mark_eV": -10.8, "upper_mark_eV": -3.9}, "H 1s": {"electrons_per_atom": 0.7, "centre_eV": -5.67, "lower_mark_eV": -10.3, "upper_mark_eV": -2.8}, "Pd 4d": {"electrons_per_atom": 8.8, "centre_eV": -1.3, "lower_mark_eV": -4.0, "upper_mark_eV": -0.1}, "C 2p": {"electrons_per_atom": 3.0, "centre_eV": -5.15, "lower_mark_eV": -9.2, "upper_mark_eV": -2.5}, "Cl 3p": {"electrons_per_atom": 5.5, "centre_eV": -2.07, "lower_mark_eV": -4.0, "upper_mark_eV": -0.5}}, "shares_within_0.3_eV_of_the_valence_band_top_percent": {"Pd 4d": 64, "Cl 3p": 31, "C 2p": 1, "the rest": 3}, "shares_within_0.3_eV_of_the_conduction_band_bottom_percent": {"Cl 3p": 48, "Pd 4d": 45, "C 2p": 1, "the rest": 6}, "shares_of_the_highest_filled_state_percent": {"Pd 4d": 66, "Cl 3p": 28, "the rest": 5}, "shares_of_the_lowest_empty_state_percent": {"Cl 3p": 47, "Pd 4d": 45, "H 1s": 1, "the rest": 7}}, "ground_state": {"method": "r²SCAN+rVV10", "program": "our DFT code", "energy_above_hull_meV_per_atom": 67, "magnetic_order": "none"}, "notes_on_the_results": {"notes": ["What a shell has below the lowest energy that is counted, as in the 2s bands of N, O and F, is left out, so its count can be short. That limit may run through a band here, so the marks and centres of N 2p and H 1s may depend on it."]}, "run_times": {"this_property": ["Our DFT code, r²SCAN+rVV10 single point with density of states (78 atoms, 36 k-points, 240-point k-mesh for the density of states): 3.4 min on 16 vCPUs (Intel Xeon)."]}}